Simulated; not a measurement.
{"formula": "LaFe2Ni3", "space_group": "P6/mmm", "property": "plasma frequency and Fermi velocity", "method": {"name": "r²SCAN", "program": "The DFT code and BoltzTraP2 26.3.1", "known_error": "In our tests on 28 metals, its plasma frequencies missed the measured ones by 13% in the median and were mostly too high, most of all in the magnets Fe and FeSn, at 1.7 and 2.6 times the measured."}, "notes": ["BoltzTraP2 interpolated the bands from 189 irreducible k-points. The sums over the Fermi surface are at 300 K, without spin–orbit coupling. The plasma frequency is Drude's, unscreened. All electrons are taken to have one mean free path λ, which isn't calculated. Correlations that make electrons heavier are left out.", "These are the figures of the magnetic order that is given, and can change much with that order.", "The remaining notes are on the crystal's structure and ground state.", "r²SCAN puts the magnetic metals Cr, Fe and Co too low in energy beside many of their compounds, so one that has been made can seem unstable, most of all where that element is among its competing phases.", "r²SCAN can give a metal moments that are too large, or that the real one lacks, and can choose the wrong order."], "values": {"plasma_frequency_eV": 3.66, "rms_fermi_velocity_1e5_m_per_s": 4.4, "resistivity_times_mean_free_path_1e-16_ohm_m2": 18.7, "lowest_plasma_frequency_eV": 3.19, "highest_plasma_frequency_eV": 4.46, "resistivity_times_mean_free_path_along_best_axis_1e-16_ohm_m2": 13.5, "resistivity_times_mean_free_path_along_worst_axis_1e-16_ohm_m2": 23.0, "spin_polarisation_of_current_percent": 58}, "structure": {"cell": {"a": 5.157, "c": 3.875}, "sites": [["La", "1a", 0, 0, 0], ["Fe", "2c", "1/3", "2/3", 0], ["Ni", "3g", 0.5, 0, 0.5]], "relaxed_in": "r²SCAN", "starting_structure": "a calculated one from the Alexandria database"}, "ground_state": {"method": "r²SCAN", "program": "dft", "energy_above_hull_meV_per_atom": 52, "magnetic_order": "ferromagnetic"}, "notes_on_the_results": {"notes": ["The plasma frequency is 3.19 eV in the ab plane and 4.46 along c, with a root mean square of 3.66.", "The resistivity times λ is 23.0 × 10⁻¹⁶ Ω m² in the ab plane and 13.5 along c, with a harmonic mean of 18.7.", "The mean plasma frequency is 3.25 eV for the majority spin and 1.68 eV for the minority spin, which add in squares. In these sums the two spins have 0.16 and 0.23 states per eV and atom, with root-mean-square velocities of 6.12 and 2.63 × 10⁵ m/s. With one relaxation time, the current's spin polarisation is 58%, in favour of the majority spin."]}, "run_times": {"this_property": ["r²SCAN single point with band energies (6 atoms, 1,300 k-points, bands at 84 k-points, spin-polarised): 23 s on 4 vCPUs (AMD EPYC).", "r²SCAN single point with band energies, 2 runs (6 atoms, 1,300 k-points, spin-polarised): 10 s (bands at 189 k-points) and 16 s (bands at 320 k-points) on 16 vCPUs.", "BoltzTraP2, band interpolation and Boltzmann transport, 2 runs (6 atoms, 12 bands): 13 s (84 irreducible k-points) and 13 s (189 irreducible k-points) on 4 vCPUs (Intel Xeon).", "Together these used 10 vCPU-minutes."]}}